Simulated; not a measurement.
{"formula": "KCoVCl6", "space_group": "C2", "property": "refractive index and optical absorption", "method": {"name": "r²SCAN+U+rVV10 by independent particles, moved to HSE06's gap, without excitons, local fields, phonons or spin–orbit coupling", "program": "dft", "known_error": "We have no test on magnets, and in our tests on 54 other crystals with direct gaps over 1.2 eV, it missed the refractive index measured below the gap by 3% on average."}, "notes": ["The onsets share the error of HSE06's gap. In our tests on 44 magnetic insulators of 3d metals, HSE06 missed the measured gap, mostly an edge of absorption, by 0.7 eV on average, and was usually too wide.", "Coordinates of k are in the reciprocal axes of the conventional cell.", "The remaining notes are on the crystal's structure and ground state.", "In our tests on five chlorides and bromides, the gap in r²SCAN with a U was up to 1.5 eV too narrow.", "r²SCAN+U+rVV10 can choose the wrong magnetic order, or give one to a crystal that really has none.", "With a U, an order of the d orbitals can distort a crystal far more than it really does."], "caution": "Some of these results are doubtful; see the notes after them.", "structure": {"cell": {"a": 6.27, "b": 10.855, "c": 6.785, "beta": 90.62}, "sites": [["K", "2a", 0, 0, 0], ["Co", "2b", 0, 0.6673, 0.5], ["V", "2b", 0, 0.3324, 0.5], ["Cl", "4c", 0.1222, 0.4975, 0.7073], ["Cl", "4c", 0.1803, 0.1879, 0.7044], ["Cl", "4c", 0.1878, 0.8183, 0.7019]], "relaxed_in": "r²SCAN+U+rVV10 (U = 2.3 eV on Co and 1 eV on V)", "starting_structure": "a calculated one from the Alexandria database"}, "values": {"refractive_index_at_long_wavelengths": 1.75, "electronic_permittivity": 3.07, "refractive_index_at_589_nm": 1.79, "refractive_index_at_589_nm_by_polarisation": {"at 18° from c": 1.76, "at 19° from a": 1.8, "along b": 1.81}, "birefringence_at_long_wavelengths": 0.04, "birefringence_at_589_nm": 0.049, "abbe_number": 27, "onset_of_direct_absorption_at_1_per_μm_eV": 3.19, "onset_above_band_gap_eV": 0.24, "onset_of_direct_absorption_at_10_per_μm_eV": 5.56, "direct_absorption_at_589_nm_per_μm": 0, "efficiency_of_an_ideal_solar_cell_0.5_μm_thick_by_direct_absorption_percent": 1.5}, "ground_state": {"method": "r²SCAN+U+rVV10", "program": "dft", "energy_above_hull_meV_per_atom": 15, "magnetic_order": "ferrimagnetic", "kind_of_order_is_decided_in_this_method": false}, "notes_on_the_results": {"notes": ["Every transition is moved up by 1.56 eV, which makes the least direct gap 3.02 eV, as in HSE06. The band gap in HSE06 is 2.95 eV, and without phonons nothing is absorbed between the two.", "The transition across r²SCAN+U+rVV10's least direct gap, at the zone-boundary point k = (0, 1, 0), is forbidden or nearly so: its Kane energy 2|p|²/m is under 0.01 eV. No transition at that point up to 3.0 eV higher has a mean Kane energy of 1 eV.", "Some polarisation reaches 1 per μm at 3.14 eV, but from 3.45 to 3.74 eV none does, and only at 3.81 eV do they all. The first polarisation lies nearly perpendicular to the bc plane and the last at 25° from c, 67° apart. In between, the strongest absorption falls back to 0.00 per μm, at 3.64 eV.", "Up to 10 eV, the mean ε₂, smoothed by 0.1 eV, has peaks of 0.37 at 3.9 eV, 0.67 at 4.9 eV, 3.0 at 6.9 eV and 2.3 at 8.1 eV.", "Sunlight (AM1.5G) offers 2.1 mA/cm² above the band gap of 2.95 eV, of which a film 500 nm thick on a mirror, with no reflection at its front, absorbs 0.6 by direct transitions. With only the radiative loss of a perfect absorber with that gap, a film's efficiency would be 1.5%. That is as uncertain as the absorption near the edge.", "The shift exceeds the gap that it corrects, so the strength of the absorption near the edge is uncertain. Where that absorption is strong, the index is uncertain too, even at long wavelengths. In a magnet one shift for all transitions is crude, and those within an ion's own shell, which colour many such crystals, are missing.", "A weaker band lies below the main absorption, and the onset at 1 per μm may be either's.", "The remaining notes are on the crystal's structure and ground state.", "The crystal's relaxation began in space group P312 with 9 atoms in the primitive cell, and didn't keep that symmetry.", "The magnetic order is undecided, since the lowest states are too close to rank with confidence.", "The gap depends on the order: in r²SCAN+U+rVV10 and on the same k-points, another state, with opposed spins and no net moment, has a gap that is 0.06 eV wider."]}, "run_times": {"this_property": ["HSE06 single point with band energies (9 atoms, 32 k-points, bands at 3 k-points, spin-polarised): 64 s on 16 vCPUs (Intel Xeon).", "r²SCAN+U+rVV10 single point with independent-particle optics (9 atoms, 192 k-points, 48-point k-mesh for the optics, 94 bands, k·p interpolation between the k-points, spin-polarised): 84 s on 16 vCPUs (Intel Xeon).", "r²SCAN+U+rVV10 single point with independent-particle optics (9 atoms, 192 k-points, 1 k-point for the optics, 25 empty bands, spin-polarised): 2.1 min on 16 vCPUs (Intel Xeon).", "Together these used 74 vCPU-minutes."]}}